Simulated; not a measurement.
{"formula": "Fe2Ni5Pt2", "space_group": "C2/m", "property": "plasma frequency and Fermi velocity", "method": {"name": "r²SCAN", "program": "The DFT code and BoltzTraP2 26.3.1", "known_error": "In our tests on 28 metals, its plasma frequencies missed the measured ones by 13% in the median and were mostly too high, most of all in the magnets Fe and FeSn, at 1.7 and 2.6 times the measured."}, "notes": ["BoltzTraP2 interpolated the bands from 574 irreducible k-points. The sums over the Fermi surface are at 300 K, without spin–orbit coupling. The plasma frequency is Drude's, unscreened. All electrons are taken to have one mean free path λ, which isn't calculated. Correlations that make electrons heavier are left out.", "These are the figures of the magnetic order that is given, and can change much with that order.", "The remaining notes are on the crystal's structure and ground state.", "r²SCAN puts the magnetic metals Cr, Fe and Co too low in energy beside many of their compounds, so one that has been made can seem unstable, most of all where that element is among its competing phases.", "r²SCAN can give a metal moments that are too large, or that the real one lacks, and can choose the wrong order."], "values": {"plasma_frequency_eV": 5.45, "rms_fermi_velocity_1e5_m_per_s": 4.33, "resistivity_times_mean_free_path_1e-16_ohm_m2": 9.41, "lowest_plasma_frequency_eV": 4.69, "highest_plasma_frequency_eV": 6.6, "resistivity_times_mean_free_path_along_best_axis_1e-16_ohm_m2": 5.66, "resistivity_times_mean_free_path_along_worst_axis_1e-16_ohm_m2": 15.1, "spin_polarisation_of_current_percent": 61}, "structure": {"cell": {"a": 13.193, "b": 2.618, "c": 6.916, "beta": 113.86}, "sites": [["Fe", "4i", 0.4867, 0, 0.6724], ["Ni", "2a", 0, 0, 0], ["Ni", "4i", 0.1427, 0, 0.6643], ["Ni", "4i", 0.3354, 0, 0.0157], ["Pt", "4i", 0.1822, 0, 0.3164]], "relaxed_in": "r²SCAN", "starting_structure": "a calculated one from the Alexandria database"}, "ground_state": {"method": "r²SCAN", "program": "dft", "energy_above_hull_meV_per_atom": 128, "magnetic_order": "ferromagnetic"}, "notes_on_the_results": {"notes": ["The plasma frequency is 6.60 eV along b, 4.86 at 15° from a and 4.69 at 15° from the normal to the ab plane, with a root mean square of 5.45.", "The resistivity times λ is 5.66 × 10⁻¹⁶ Ω m² along b, 13.2 at 17° from [10−1] and 15.1 at 20° from [101], with a harmonic mean of 9.41.", "The mean plasma frequency is 4.90 eV for the majority spin and 2.40 eV for the minority spin, which add in squares. In these sums the two spins have 0.14 and 0.59 states per eV and atom, with root-mean-square velocities of 8.79 and 2.13 × 10⁵ m/s. With one relaxation time, the current's spin polarisation is 61%, in favour of the majority spin."]}, "run_times": {"this_property": ["r²SCAN single point with band energies, 4 runs (9 atoms, 875 k-points, spin-polarised): from 39 s (bands at 287 k-points) to 71 s (bands at 205 k-points) on 16 vCPUs (Intel Xeon), summing to 3.2 min.", "BoltzTraP2, band interpolation and Boltzmann transport, 2 runs (9 atoms): 47 s (21 bands, 205 irreducible k-points) and 50 s (22 bands, 574 irreducible k-points) on 4 vCPUs (Intel Xeon).", "Together these used 58 vCPU-minutes."]}}